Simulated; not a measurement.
{"formula": "LaAuSb", "space_group": "P6_3/mmc", "property": "plasma frequency and Fermi velocity", "method": {"name": "r²SCAN+rVV10", "program": "The DFT code and BoltzTraP2 26.3.1", "known_error": "In our tests on 28 metals, its plasma frequencies missed the measured ones by 13% in the median and were mostly too high, most of all in the magnets Fe and FeSn, at 1.7 and 2.6 times the measured."}, "notes": ["BoltzTraP2 interpolated the bands from 6888 irreducible k-points. The sums over the Fermi surface are at 300 K, without spin–orbit coupling. The plasma frequency is Drude's, unscreened. All electrons are taken to have one mean free path λ, which isn't calculated. Correlations that make electrons heavier are left out."], "caution": "Some of these results are doubtful; see the notes after them.", "values": {"plasma_frequency_eV": 0.82, "rms_fermi_velocity_1e5_m_per_s": 4.53, "resistivity_times_mean_free_path_1e-16_ohm_m2": 349, "lowest_plasma_frequency_eV": 0.61, "highest_plasma_frequency_eV": 0.9, "resistivity_times_mean_free_path_along_best_axis_1e-16_ohm_m2": 290, "resistivity_times_mean_free_path_along_worst_axis_1e-16_ohm_m2": 589}, "structure": {"cell": {"a": 4.662, "c": 16.991}, "sites": [["La", "2a", 0, 0, 0], ["La", "2b", 0, 0, 0.25], ["Au", "4f", "1/3", "2/3", 0.1611], ["Sb", "4f", "1/3", "2/3", 0.6115]], "relaxed_in": "r²SCAN+rVV10", "starting_structure": "a measured one from the Crystallography Open Database"}, "ground_state": {"method": "r²SCAN+rVV10", "program": "dft", "energy_above_hull_meV_per_atom": 4, "magnetic_order": "none"}, "notes_on_the_results": {"notes": ["The plasma frequency is 0.90 eV in the ab plane and 0.61 along c, with a root mean square of 0.82.", "The resistivity times λ is 290 × 10⁻¹⁶ Ω m² in the ab plane and 589 along c, with a harmonic mean of 349.", "In this method it has few carriers, whose number rests on a slight overlap of the bands, so these figures are only rough."]}, "run_times": {"this_property": ["r²SCAN+rVV10 single point with band energies, 21 runs (12 atoms, 243 k-points): from 9 s (bands at 28 k-points) to 59 s (bands at 984 k-points) on 16 vCPUs (AMD EPYC), summing to 13 min.", "BoltzTraP2, band interpolation and Boltzmann transport, 6 runs (12 atoms): from 2 s (6 bands, 176 irreducible k-points) to 55 s (7 bands, 2,610 irreducible k-points) on 4 vCPUs (AMD EPYC), summing to 76 s.", "BoltzTraP2, band interpolation and Boltzmann transport (12 atoms, 7 bands, 6,888 irreducible k-points): 4.9 min on 32 vCPUs (AMD EPYC).", "Together these used 6.0 vCPU-hours."]}}